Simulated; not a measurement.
{"formula": "V2MoMn", "space_group": "Fm-3m", "property": "magnetocrystalline anisotropy and orbital moments", "method": {"name": "r²SCAN with spin–orbit coupling, by second variation with a local stand-in for r²SCAN's exchange–correlation kernel in the spins' response", "program": "dft", "known_error": "We haven't tested its orbital moments against measurements."}, "notes": ["In the calculated order, spins are opposed in all of the Mn–V pairs at 2.61 Å and in none of the V–V pairs at 3.01 Å. The real crystal's pattern can be another.", "Orbital moments are means over a site's atoms, within atomic spheres, in second variation, and positive where parallel to the atom's spin.", "The finest k-mesh has 729 points, with 43 empty bands and a smearing of 0.1 eV.", "The remaining notes are on the crystal's structure and ground state.", "r²SCAN can give a metal moments that are too large, or that the real one lacks, and can choose the wrong order."], "structure": {"cell": {"a": 6.025}, "sites": [["V", "8c", 0.25, 0.25, 0.25], ["Mo", "4a", 0, 0, 0], ["Mn", "4b", 0.5, 0.5, 0.5]], "relaxed_in": "r²SCAN", "starting_structure": "a calculated one from the Alexandria database"}, "values": {"anisotropy_constant_MJ_per_m3": null, "spin_magnetisation_T": 0.1, "orbital_moments_μB": {"spins along a": {"V": -0.023, "Mo": -0.006, "Mn": 0.01}}}, "ground_state": {"method": "r²SCAN", "program": "dft", "energy_above_hull_meV_per_atom": 27, "magnetic_order": "ferrimagnetic"}, "notes_on_the_results": {"notes": ["Spin–orbit coupling is added to the collinear state by second variation. In r²SCAN the spin moments within atomic spheres are V −1.23, Mo 0.59, Mn 2.61 μB.", "The crystal and its order are cubic, so to second order in the coupling no direction is favoured. The fourth-order constant that is left isn't calculated. In a metal it is usually some hundredths of a MJ/m³, but can be much more where an atom has a large orbital moment."]}, "run_times": {"this_property": ["r²SCAN single point with force-theorem magnetic anisotropy (4 atoms, 9×9×9 k-mesh, spin-polarised): 16 s on 4 vCPUs (Intel Xeon)."]}}